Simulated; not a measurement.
{"formula": "NiUCl6", "space_group": "C2/m", "property": "a calculation that gave no result", "of": {"calculation": "an absorption spectrum", "settings": {"gap": "HSE06", "wavelength": 589, "thickness": 500}}, "method": {"name": "an absorption spectrum, for the crystal as relaxed in r²SCAN+U+rVV10 (U = 2.4 eV on Ni)", "program": "dft"}, "notes": ["The remaining notes are on the crystal's structure and ground state.", "A partly filled 5f shell has several states in r²SCAN, and a calculation can end in one that is up to 0.1 eV per atom above the lowest, with another gap and another ranking of the magnetic orders. In our tests against measurement, r²SCAN bound uranium's fluorides and chlorides too strongly, by 0.06 to 0.24 eV per atom, and most at its highest valences.", "The ground state's moments on uranium are the spins alone, without the orbital moments that spin–orbit coupling brings. The real moments on uranium, and their order, may be quite different, or they may vanish.", "r²SCAN puts the filled 5f levels of uranium too high and the empty ones too low, so the real gap may be much wider than r²SCAN's, as it was by 1.5 to 2 eV in our tests of three dioxides.", "With spin–orbit coupling a gap in r²SCAN+U+rVV10 is usually too narrow, so it needn't be nearer the real one than the gap without.", "r²SCAN+U+rVV10 can choose the wrong magnetic order, or give one to a crystal that really has none."], "caution": "The crystal's structure or ground state is in some doubt; see the notes after the results.", "structure": {"cell": {"a": 6.286, "b": 10.861, "c": 6.209, "beta": 107.66}, "sites": [["Ni", "2a", 0, 0, 0], ["U", "2d", 0, 0.5, 0.5], ["Cl", "4i", 0.2466, 0, 0.7633], ["Cl", "8j", 0.2235, 0.1584, 0.2351]], "relaxed_in": "r²SCAN+U+rVV10 (U = 2.4 eV on Ni)", "starting_structure": "a calculated one from the Alexandria database"}, "ground_state": {"method": "r²SCAN+U+rVV10", "program": "dft", "energy_above_hull_meV_per_atom": 79, "magnetic_order": "ferrimagnetic"}, "notes_on_the_results": {"notes": ["The electrons settled in another state when the spectrum was calculated.", "The remaining notes are on the crystal's structure and ground state.", "Against the structure on which the magnetic orders were first compared, the lowest one's relaxation strains the crystal by up to 1.8%."]}, "run_times": {"this_calculation": ["HSE06 single point with band energies, 2 runs (8 atoms, 36 k-points, bands at 7 k-points, spin-polarised): 7.2 to 11 min each on 16 vCPUs (Intel Xeon).", "PBEsol+U single point, 2 runs (8 atoms, 18 k-points, spin-polarised): 10 s to 2.8 min each on 4 vCPUs (Intel Xeon).", "PBEsol+U search for the lowest filling of the orbitals (8 atoms, 18 k-points, spin-polarised, light settings): 2.4 min on 4 vCPUs (Intel Xeon).", "r²SCAN+U+rVV10 single point with independent-particle optics (8 atoms, 192 k-points, 1 k-point for the optics, 30 empty bands, spin-polarised): 93 s on 16 vCPUs (Intel Xeon).", "Together these used 5.7 vCPU-hours."]}}